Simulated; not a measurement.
{"material": "amorphous Cu₅₆Y₂₁Si₁₅Al₈", "nominal_atomic_percent": {"Al": 8.0, "Cu": 56.0, "Si": 15.0, "Y": 21.0}, "how_its_cells_were_made": "The learned potential PET-MAD-S 1.6 cooled 6 melts of about 100 atoms (starting temperature 1800 to 2100 K) at 20 to 23 K/ps, with its pressure corrected to DFT's, to 45% of their starting temperature, and then to 300 K in a few ps. VASP, in r²SCAN at one k-point, without spin, then relaxed each glass's atoms and volume at 0 K. So fast a quench leaves more disorder than a real glass has, and the composition may really crystallise or unmix.", "cell": "Number 4 of 6. One cell's values scatter about the glass's.", "atoms_in_the_cell": {"Al": 8, "Cu": 57, "Si": 15, "Y": 21}, "structure": {"method": "A learned potential's quench, relaxed in r²SCAN by VASP.", "cubic_cell_side_angstrom": 11.762, "positions_angstrom": {"Al": [[8.27, 6.47, 8.62], [1.62, 5.21, 1.41], [5.17, 3.39, 7.81], [4.29, 10.46, 3.45], [2.59, 3.49, 7.98], [1.12, 2.58, 0.45], [9.61, 3.81, 1.81], [5.44, 0.75, 11.47]], "Cu": [[10.82, 8.89, 0.14], [0.96, 0.46, 5.59], [4.07, 4.72, 2.08], [9.57, 11.08, 11.25], [0.09, 3.87, 2.81], [8.13, 1.73, 2.81], [10.66, 7.27, 5.76], [6.45, 4.83, 6.19], [1.65, 10.15, 3.85], [4.02, 2.36, 1.34], [7.78, 7.99, 2.59], [3.99, 1.79, 9.31], [2.28, 5.97, 8.43], [8.98, 8.77, 10.32], [11.36, 4.34, 11.57], [0.61, 4.32, 9.22], [6.04, 5.42, 3.8], [9.88, 8.39, 8.12], [6.12, 2.66, 10.04], [10.6, 6.05, 7.92], [8.59, 3.36, 10.99], [5.67, 0.77, 2.55], [1.65, 9.22, 10.71], [10.96, 6.03, 1.53], [7.84, 1.01, 10.42], [3.41, 7.37, 10.32], [8.17, 5.64, 2.67], [1.49, 2.11, 9.71], [4.87, 9.39, 9.43], [2.33, 4.29, 3.77], [3.79, 11.56, 1.38], [11.09, 1.69, 2.02], [10.14, 5.43, 3.93], [7.42, 1.73, 5.24], [3.38, 6.81, 0.8], [2.91, 7.17, 6.33], [9.0, 10.82, 8.77], [2.18, 2.69, 5.64], [0.63, 6.3, 3.45], [1.04, 7.74, 1.16], [3.66, 4.79, 6.2], [7.23, 8.91, 8.33], [5.4, 0.29, 5.12], [0.63, 7.84, 7.47], [5.82, 6.59, 1.86], [2.8, 9.34, 1.39], [7.14, 10.41, 10.52], [6.76, 4.94, 10.11], [10.7, 3.55, 7.58], [8.79, 0.61, 6.88], [3.94, 1.44, 6.85], [2.1, 9.59, 6.34], [9.33, 4.99, 6.11], [9.76, 11.34, 1.96], [7.42, 11.67, 1.0], [6.69, 7.81, 10.27], [2.89, 1.13, 11.34]], "Si": [[5.1, 6.69, 5.5], [0.95, 8.08, 5.03], [11.16, 10.05, 9.66], [5.83, 8.37, 3.76], [8.55, 9.47, 1.0], [2.8, 8.43, 8.38], [0.6, 1.98, 7.33], [9.15, 1.53, 0.64], [3.15, 11.49, 5.51], [8.09, 10.09, 6.64], [3.55, 10.63, 10.98], [7.91, 3.98, 4.45], [11.42, 11.51, 3.59], [5.38, 6.33, 11.41], [10.04, 4.59, 9.66]], "Y": [[0.22, 6.91, 10.26], [2.03, 11.31, 8.58], [5.01, 9.37, 6.4], [10.57, 1.46, 9.67], [7.93, 7.37, 5.57], [5.58, 9.21, 0.78], [10.38, 2.29, 4.9], [3.43, 4.25, 10.82], [7.67, 10.76, 3.91], [6.24, 0.21, 8.18], [0.71, 11.24, 0.56], [3.2, 7.27, 3.45], [10.92, 10.25, 6.32], [10.69, 8.6, 2.98], [2.1, 1.4, 3.12], [4.96, 2.99, 4.4], [0.72, 5.09, 5.98], [8.59, 6.38, 0.04], [5.14, 6.43, 8.32], [6.54, 3.56, 1.22], [8.05, 3.29, 7.95]]}}, "density": {"method": "The volume that VASP's r²SCAN gave after the learned potential's quench.", "known_error": "Against 31 measured amorphous metals it was 3% high on average, and its root-mean-square error in a change was 9%.", "g_per_cm3": 6.25}, "resistivity": {"method": "Calculated by the Kubo–Greenwood formula, in r²SCAN without spin, by our plane-wave PAW DFT code, at 500 eV on a shifted 3×3×3 mesh. The formula's delta function is broadened to a half-width of 0.1 eV at 1/e of its height. The conductivity is averaged over the axes. The structure is VASP's relaxed one, with no thermal motion, so the temperature enters only by the Fermi function. Spin–orbit coupling, localisation beyond the cell, and a real sample's impurities, voids and surfaces are left out.", "known_error": "It narrowly missed our bar on 93 measured amorphous metals with under 40% of Mn, Fe and Co. It was about 10% low on average, and the root-mean-square error of the logarithm was 26% (32% among films), against 53% for one constant. By a split made afterwards, the 71 that are based on transition metals give 21% against 28%, with 83% of clearly different pairs in the right order, where our bar is 85%. All ten that measure over 300 µΩ cm came out at 0.4 to 0.7 of that. Only one of the 93 held nitrogen, and none was a boride or phosphide of an early transition metal.", "cautions": ["Some of these results are doubtful; see the notes after them."], "at_300_k_microohm_cm": 200.0, "at_other_broadenings_microohm_cm": {"0.05 eV": 237.0, "0.2 eV": 184.0, "0.4 eV": 172.0}, "notes_on_the_results": {"cautions": ["In this cell, the program found no broadening at which the conductivity is level at 300 K.", "The ten checked alloys that were calculated at over 200 µΩ cm came out at 0.5 to 1.4 of their measured values, and mostly too low."]}}, "density_of_states": {"method": "Our sums over the same levels, in r²SCAN without spin, by our plane-wave PAW DFT code, each broadened by exp(−x²/s²) with s = 0.15 eV, and counting both spins.", "known_error": "It wasn't checked against measurements. A measured Sommerfeld coefficient is larger than the bare one, by the electrons' coupling to vibrations and spins.", "at_the_fermi_level_per_ev_and_atom": 0.4}, "run_times": ["r²SCAN ground state and Kubo–Greenwood sums in our DFT code (101 atoms): 294 s on 16 vCPUs (AMD EPYC)."]}